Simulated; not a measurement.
{"material": "LaZn on 6H-SiC(000-1)", "family": "contacts to silicon carbide", "design": {"semiconductor": "6H-SiC", "face": "(000-1)", "contact": "LaZn"}, "name": "LaZn on 6H-SiC(000-1)", "semiconductor": "6H-SiC", "semiconductor_face": "(000-1)", "contact": "LaZn", "contact_structure": "relaxed from COD 9008827", "contact_space_group": "Pm-3m", "spin": "none, so any magnetic order is left out", "terminating_element": null, "segregated_element": null, "method": "Periodic cells of alternating semiconductor and contact, each with two interfaces and its own orientation of the contact, which takes the strain. The learned potential PET-MAD chose each cell's endings and arrangement. Our DFT code then relaxed all but the semiconductor's middle in r²SCAN (PAW, 480 eV). A barrier joins r²SCAN's Fermi level to the bulk's HSE06 band edges through the electrostatic potential in that middle, with spin–orbit coupling in the valence edge. It is the named face's, and the interface energy is the mean of that face's and the opposite one's. The interface energy is against the bulk semiconductor and the strained contact, whose strain energy is the learned potential's, at the chemical potentials given, which are in the middle of any range that is left free, and against the pure element for any added atoms. That with no reservoir has each cell at the potentials that favour it least, of those that the two crystals allow. A relaxation has settled once its forces are under 0.12 eV/Å and the next step promises under 0.03 eV, or once they are under 0.35 eV/Å and two steps have gained under 0.03 eV.", "check_against_measurements": {"summary": "This method failed its comparison with measurements on such contacts. Against 8 published barriers of cleanly laid or reacted contacts on bare 6H-SiC, it was 0.39 eV off (root mean square), and 0.18 eV too high on average. Seven more, on oxygen-covered 3C-SiC, were 0.71 eV too low. Over all 15, the difference between two contacts was 0.51 eV off, which is worse than the 0.41 eV of predicting none, and had the right sign in only 12 of 23 pairs that differ by 0.2 eV or more. Most compounds, and interface energies, are unchecked. The calculated gaps are 0.11 to 0.14 eV under the measured ones in Hara's thesis (Kyoto University). So these values are this method's, and aren't known to be a real contact's.", "properties": {}}, "notes": ["on this polar face the barrier is rough, as the potential's slope in the semiconductor's middle is followed in a straight line to the face", "every interface is clean and at 0 K; the search lets the outer 3 to 4 Å of each crystal mix, which for a reactive metal can take up most or all of the contact, as that may be only 11 Å thick", "the search is short and can miss the lowest arrangement, and the barriers have no image lowering or band bending", "the k-mesh is shifted to leave out the zone's centre, so states at a band's very edge aren't sampled; a negative barrier means that the Fermi level lies in the band, and its size is rough", "VASP supplied the band edges' small steps from the k-mesh to the true extrema, and the spin–orbit shift", "the search could add or remove outer atoms, so the element that meets the contact needn't be the one that usually ends this face"], "electron_barrier_eV": 1.87, "hole_barrier_eV": 1.04, "hse06_band_gap_eV": 2.91, "interface_energy_J_per_m2": 1.52, "interface_energy_with_no_reservoir_J_per_m2": 1.74, "values_are": "means over the cells", "cells_without_a_result": 0, "barrier_standard_error_eV": 0.19, "barrier_standard_error_is": "from the 0.27 eV by which such a contact's cells usually scatter", "chemical_potentials_against_the_elements_eV": {"Si": -0.36, "C": -0.36, "La": -0.34, "Zn": -0.34}, "cells": [{"contact_face": "(100)", "contact_strains_percent": [0.4, -3.4], "area_angstrom2": 41.0, "formula": "C42La12Si40Zn9", "electron_barrier_eV": 1.75, "hole_barrier_eV": 1.16, "interface_energy_J_per_m2": 1.35, "rough_electron_barrier_at_the_opposite_face_eV": 0.95, "k_mesh": [6, 4, 1], "largest_force_eV_per_angstrom": 0.119, "relaxation_settled": true, "thickest_mixed_layer_angstrom": 0.0, "contact_atoms": 21, "contact_atoms_over_3.6_angstrom_from_the_semiconductors": 13, "structure_from_the_learned_potential": {"lattice_angstrom": [[4.615, 2.664, 0.0], [-6.153, 5.329, 0.0], [-2.55, 0.945, 34.565]], "species": ["Zn", "Zn", "Zn", "La", "La", "C", "C", "La", "Si", "Si", "C", "C", "C", "C", "C", "Si", "Si", "Si", "Si", "Si", "Si", "Si", "Si", "C", "C", "C", "C", "C", "Si", "Si", "Si", "Si", "Si", "C", "C", "C", "C", "C", "Si", "Si", "Si", "Si", "Si", "C", "C", "C", "C", "C", "Si", "Si", "Si", "Si", "Si", "C", "C", "C", "C", "C", "Si", "Si", "Si", "Si", "Si", "C", "C", "C", "C", "C", "Si", "Si", "Si", "Si", "Si", "C", "C", "C", "C", "C", "Si", "Si", "Si", "Si", "Si", "C", "C", "C", "C", "C", "La", "La", "La", "Zn", "Zn", "Zn", "La", "La", "La", "Zn", "Zn", "Zn", "La", "La", "La"], "cartesian_positions_angstrom": [[-0.015, 5.302, -12.577], [-3.912, 6.042, -12.267], [-1.335, 1.582, -12.272], [1.037, 2.947, -10.448], [-1.543, 7.415, -10.445], [-4.026, 6.049, -9.953], [-1.392, 1.484, -9.954], [-2.273, 4.015, -10.413], [-4.471, 6.183, -8.11], [3.117, 3.698, -8.11], [1.56, 2.687, -7.457], [4.645, 2.675, -7.458], [-0.007, 5.326, -7.054], [-3.073, 5.322, -7.195], [-1.544, 2.674, -7.195], [-0.076, 3.633, -7.814], [-1.508, 6.114, -7.812], [-3.138, 3.519, -7.719], [-3.083, 5.334, -5.323], [-1.536, 2.658, -5.323], [-0.002, 5.328, -5.235], [0.004, 0.007, -5.446], [1.546, 2.666, -5.445], [1.521, 0.899, -4.765], [-3.066, 3.559, -4.682], [-1.55, 6.242, -4.713], [3.077, 3.533, -4.765], [0.016, 3.531, -4.713], [1.538, 0.888, -2.831], [-3.077, 3.553, -2.831], [-1.538, 6.217, -2.831], [3.077, 3.553, -2.831], [0.0, 3.553, -2.831], [0.0, 1.776, -2.204], [-4.615, 4.441, -2.204], [-3.077, 7.105, -2.204], [1.538, 4.441, -2.204], [-1.538, 4.441, -2.204], [0.0, 1.776, -0.317], [-4.615, 4.441, -0.317], [-3.077, 7.105, -0.317], [1.538, 4.441, -0.317], [-1.538, 4.441, -0.317], [-3.077, 5.329, 0.307], [-1.538, 2.664, 0.307], [0.0, 5.329, 0.307], [0.0, 0.0, 0.307], [1.538, 2.664, 0.307], [-3.077, 5.329, 2.2], [-1.538, 2.664, 2.2], [0.0, 5.329, 2.2], [0.0, 0.0, 2.2], [1.538, 2.664, 2.2], [0.0, 1.776, 2.831], [-4.615, 4.441, 2.831], [-3.077, 7.105, 2.831], [1.538, 4.441, 2.831], [-1.538, 4.441, 2.831], [0.002, 1.776, 4.722], [-4.616, 4.435, 4.724], [-3.075, 7.102, 4.724], [1.538, 4.441, 4.724], [-1.541, 4.439, 4.724], [1.54, 0.882, 5.343], [-3.079, 3.551, 5.355], [-1.539, 6.212, 5.354], [3.079, 3.552, 5.344], [-0.003, 3.554, 5.344], [-4.61, 6.204, 7.235], [-0.007, 3.559, 7.236], [3.079, 3.551, 7.234], [-1.536, 6.206, 7.254], [-3.082, 3.555, 7.255], [1.532, 2.658, 7.813], [-1.535, 7.984, 7.852], [-1.542, 2.666, 7.855], [0.003, 5.325, 7.878], [-3.076, 5.328, 7.878], [1.503, 2.64, 9.693], [4.588, 2.673, 9.754], [-1.539, 2.632, 9.759], [0.038, 5.318, 9.808], [-3.066, 5.363, 9.808], [3.051, 3.533, 10.338], [1.525, 0.915, 10.401], [0.019, 3.525, 10.405], [-1.514, 6.208, 10.44], [-3.07, 3.571, 10.443], [-1.469, 4.024, 12.404], [-4.962, 4.732, 12.409], [2.016, 2.974, 12.545], [-0.3, 1.618, 14.461], [-2.683, 6.206, 14.504], [0.88, 5.251, 14.522], [2.055, 2.988, 16.442], [-5.024, 4.845, 16.39], [-1.47, 3.904, 16.386], [-0.261, 1.623, 18.265], [-2.65, 6.187, 18.327], [0.791, 5.28, 18.25], [2.037, 3.052, 20.189], [-4.987, 4.861, 20.241], [-1.476, 3.856, 20.169]]}, "structure_relaxed_in_r2scan": {"lattice_angstrom": [[4.615, 2.664, 0.0], [-6.153, 5.329, 0.0], [-2.558, 0.916, 34.374]], "species": ["Zn", "Zn", "Zn", "La", "La", "C", "C", "La", "Si", "Si", "C", "C", "C", "C", "C", "Si", "Si", "Si", "Si", "Si", "Si", "Si", "Si", "C", "C", "C", "C", "C", "Si", "Si", "Si", "Si", "Si", "C", "C", "C", "C", "C", "Si", "Si", "Si", "Si", "Si", "C", "C", "C", "C", "C", "Si", "Si", "Si", "Si", "Si", "C", "C", "C", "C", "C", "Si", "Si", "Si", "Si", "Si", "C", "C", "C", "C", "C", "Si", "Si", "Si", "Si", "Si", "C", "C", "C", "C", "C", "Si", "Si", "Si", "Si", "Si", "C", "C", "C", "C", "C", "La", "La", "La", "Zn", "Zn", "Zn", "La", "La", "La", "Zn", "Zn", "Zn", "La", "La", "La"], "cartesian_positions_angstrom": [[0.081, 5.367, -12.519], [-3.919, 5.895, -12.126], [-1.47, 1.657, -12.141], [0.983, 2.913, -10.469], [-1.611, 7.409, -10.465], [-4.098, 6.022, -9.936], [-1.47, 1.447, -9.933], [-2.203, 4.057, -10.217], [-4.498, 6.177, -8.091], [3.095, 3.676, -8.089], [1.557, 2.673, -7.417], [4.631, 2.676, -7.422], [-0.026, 5.314, -7.088], [-3.074, 5.319, -7.199], [-1.545, 2.672, -7.193], [-0.058, 3.613, -7.846], [-1.513, 6.135, -7.852], [-3.137, 3.516, -7.59], [-3.079, 5.339, -5.319], [-1.53, 2.656, -5.316], [-0.011, 5.323, -5.249], [0.005, 0.012, -5.444], [1.551, 2.662, -5.443], [1.527, 0.897, -4.757], [-3.068, 3.557, -4.689], [-1.546, 6.24, -4.714], [3.079, 3.536, -4.756], [0.016, 3.534, -4.712], [1.538, 0.888, -2.831], [-3.077, 3.553, -2.831], [-1.538, 6.217, -2.831], [3.077, 3.553, -2.831], [0.0, 3.553, -2.831], [0.0, 1.776, -2.204], [-4.615, 4.441, -2.204], [-3.077, 7.105, -2.204], [1.538, 4.441, -2.204], [-1.538, 4.441, -2.204], [0.0, 1.776, -0.317], [-4.615, 4.441, -0.317], [-3.077, 7.105, -0.317], [1.538, 4.441, -0.317], [-1.538, 4.441, -0.317], [-3.077, 5.329, 0.307], [-1.538, 2.664, 0.307], [0.0, 5.329, 0.307], [0.0, 0.0, 0.307], [1.538, 2.664, 0.307], [-3.077, 5.329, 2.2], [-1.538, 2.664, 2.2], [0.0, 5.329, 2.2], [0.0, 0.0, 2.2], [1.538, 2.664, 2.2], [0.0, 1.776, 2.831], [-4.615, 4.441, 2.831], [-3.077, 7.105, 2.831], [1.538, 4.441, 2.831], [-1.538, 4.441, 2.831], [0.002, 1.778, 4.722], [-4.615, 4.439, 4.723], [-3.075, 7.105, 4.724], [1.538, 4.444, 4.724], [-1.54, 4.443, 4.723], [1.54, 0.886, 5.342], [-3.077, 3.555, 5.351], [-1.538, 6.217, 5.351], [3.08, 3.555, 5.344], [-0.002, 3.556, 5.342], [-4.611, 6.211, 7.234], [-0.006, 3.562, 7.233], [3.08, 3.557, 7.235], [-1.535, 6.215, 7.249], [-3.079, 3.56, 7.249], [1.534, 2.666, 7.818], [-1.533, 7.991, 7.859], [-1.541, 2.673, 7.858], [0.003, 5.331, 7.87], [-3.075, 5.334, 7.87], [1.507, 2.651, 9.691], [4.58, 2.685, 9.762], [-1.541, 2.63, 9.76], [0.028, 5.32, 9.788], [-3.07, 5.366, 9.789], [3.048, 3.541, 10.363], [1.529, 0.923, 10.409], [0.017, 3.533, 10.413], [-1.521, 6.209, 10.442], [-3.082, 3.575, 10.441], [-1.495, 4.03, 12.378], [-4.924, 4.692, 12.366], [1.992, 2.956, 12.547], [-0.352, 1.573, 14.526], [-2.51, 6.286, 14.551], [0.733, 5.177, 14.604], [2.008, 2.862, 16.4], [-4.871, 4.961, 16.343], [-1.586, 3.878, 16.347], [-0.35, 1.541, 18.172], [-2.462, 6.268, 18.313], [0.661, 5.225, 18.13], [1.984, 3.029, 20.084], [-4.909, 4.906, 20.206], [-1.523, 3.778, 20.102]]}}, {"contact_face": "(111)", "contact_strains_percent": [0.4, 0.4], "area_angstrom2": 24.6, "formula": "C23La7Si23Zn6", "electron_barrier_eV": 1.99, "hole_barrier_eV": 0.92, "interface_energy_J_per_m2": 1.69, "rough_electron_barrier_at_the_opposite_face_eV": 1.09, "k_mesh": [6, 6, 1], "largest_force_eV_per_angstrom": 0.097, "relaxation_settled": true, "thickest_mixed_layer_angstrom": 0.0, "contact_atoms": 13, "contact_atoms_over_3.6_angstrom_from_the_semiconductors": 7, "structure_from_the_learned_potential": {"lattice_angstrom": [[4.615, 2.664, 0.0], [-4.615, 2.664, 0.0], [2.341, -0.296, 33.982]], "species": ["Zn", "La", "Zn", "C", "La", "Si", "C", "C", "C", "Si", "Si", "Si", "Si", "Si", "C", "C", "C", "Si", "Si", "Si", "C", "C", "C", "Si", "Si", "Si", "C", "C", "C", "Si", "Si", "Si", "C", "C", "C", "Si", "Si", "Si", "C", "C", "C", "Si", "Si", "Si", "C", "C", "C", "Si", "Si", "C", "La", "Zn", "La", "Zn", "La", "Zn", "La", "Zn", "La"], "cartesian_positions_angstrom": [[-0.78, 3.083, -13.47], [2.272, 3.111, -12.09], [0.439, 0.389, -10.332], [-1.558, 0.562, -9.829], [-1.242, 3.031, -10.296], [-1.542, 0.801, -7.98], [1.554, 2.645, -7.224], [-1.552, 2.64, -7.347], [4.6, 2.684, -7.183], [1.469, 0.886, -7.926], [0.055, 3.594, -7.795], [-1.541, 2.663, -5.391], [0.0, 0.009, -5.325], [1.544, 2.66, -5.343], [1.548, 0.885, -4.72], [-1.541, 0.899, -4.722], [-0.005, 3.548, -4.729], [1.538, 0.888, -2.831], [-1.538, 0.888, -2.831], [0.0, 3.553, -2.831], [0.0, 1.776, -2.204], [1.538, 4.441, -2.204], [-1.538, 4.441, -2.204], [0.0, 1.776, -0.317], [1.538, 4.441, -0.317], [-1.538, 4.441, -0.317], [-1.538, 2.664, 0.307], [0.0, 0.0, 0.307], [1.538, 2.664, 0.307], [-1.538, 2.664, 2.2], [0.0, 0.0, 2.2], [1.538, 2.664, 2.2], [0.0, 1.776, 2.831], [1.538, 4.441, 2.831], [-1.538, 4.441, 2.831], [0.0, 1.775, 4.726], [1.537, 4.438, 4.726], [-1.537, 4.438, 4.724], [1.541, 0.886, 5.344], [-1.538, 0.885, 5.345], [-0.001, 3.55, 5.352], [3.034, 3.527, 7.247], [1.538, 0.932, 7.246], [0.033, 3.526, 7.26], [0.002, -0.002, 7.819], [-1.541, 2.658, 7.835], [1.535, 2.662, 7.88], [0.045, 0.057, 9.682], [-1.598, 2.579, 9.708], [-0.78, 3.993, 10.589], [1.522, 2.651, 10.572], [4.568, 2.633, 12.254], [-1.499, 2.764, 12.942], [1.618, 2.831, 14.108], [0.056, 0.131, 15.32], [-1.492, 2.786, 16.285], [1.583, 2.784, 17.366], [0.047, 0.121, 18.575], [-1.493, 2.786, 19.597]]}, "structure_relaxed_in_r2scan": {"lattice_angstrom": [[4.615, 2.664, 0.0], [-4.615, 2.664, 0.0], [2.499, -0.245, 33.858]], "species": ["Zn", "La", "Zn", "C", "La", "Si", "C", "C", "C", "Si", "Si", "Si", "Si", "Si", "C", "C", "C", "Si", "Si", "Si", "C", "C", "C", "Si", "Si", "Si", "C", "C", "C", "Si", "Si", "Si", "C", "C", "C", "Si", "Si", "Si", "C", "C", "C", "Si", "Si", "Si", "C", "C", "C", "Si", "Si", "C", "La", "Zn", "La", "Zn", "La", "Zn", "La", "Zn", "La"], "cartesian_positions_angstrom": [[-0.909, 3.03, -13.475], [2.122, 3.011, -11.934], [0.419, 0.325, -10.326], [-1.515, 0.561, -9.785], [-1.275, 2.988, -10.284], [-1.531, 0.798, -7.957], [1.554, 2.646, -7.23], [-1.537, 2.652, -7.357], [4.615, 2.676, -7.184], [1.479, 0.891, -7.907], [0.069, 3.595, -7.81], [-1.535, 2.667, -5.39], [0.006, 0.01, -5.323], [1.547, 2.663, -5.343], [1.552, 0.888, -4.721], [-1.537, 0.9, -4.725], [-0.0, 3.551, -4.727], [1.538, 0.888, -2.831], [-1.538, 0.888, -2.831], [0.0, 3.553, -2.831], [0.0, 1.776, -2.204], [1.538, 4.441, -2.204], [-1.538, 4.441, -2.204], [0.0, 1.776, -0.317], [1.538, 4.441, -0.317], [-1.538, 4.441, -0.317], [-1.538, 2.664, 0.307], [0.0, 0.0, 0.307], [1.538, 2.664, 0.307], [-1.538, 2.664, 2.2], [0.0, 0.0, 2.2], [1.538, 2.664, 2.2], [0.0, 1.776, 2.831], [1.538, 4.441, 2.831], [-1.538, 4.441, 2.831], [-0.001, 1.779, 4.725], [1.536, 4.443, 4.725], [-1.539, 4.443, 4.724], [1.539, 0.89, 5.344], [-1.539, 0.891, 5.343], [-0.004, 3.556, 5.351], [3.035, 3.535, 7.24], [1.538, 0.937, 7.241], [0.034, 3.534, 7.255], [-0.001, 0.006, 7.825], [-1.541, 2.666, 7.84], [1.538, 2.669, 7.894], [0.03, 0.063, 9.679], [-1.597, 2.584, 9.7], [-0.773, 3.987, 10.604], [1.53, 2.656, 10.576], [4.566, 2.593, 12.261], [-1.49, 2.745, 12.913], [1.63, 2.817, 14.05], [0.064, 0.105, 15.273], [-1.503, 2.738, 16.243], [1.568, 2.762, 17.285], [0.017, 0.093, 18.56], [-1.535, 2.762, 19.574]]}}], "notes_on_the_results": {"notes": ["the search could add or remove atoms at the chemical potentials given, as if from a reservoir, and the interface energy includes what that gained; had the two crystals been their only source, with pure elements left over, the same cells would give 1.74 J/m², or less if those elements reacted in turn"]}, "run_times": ["structure search with the learned potential PET-MAD, 2 runs (59 to 103 atoms): 251 to 676 s each on 16 vCPUs (AMD EPYC, Intel Xeon).", "r²SCAN relaxation in our DFT code, 2 runs (59 to 103 atoms): 86 to 378 s each on 16 vCPUs (Intel Xeon).", "r²SCAN single point in our DFT code (103 atoms): 228 s on 16 vCPUs (Intel Xeon).", "r²SCAN single point in our DFT code (59 atoms): 75 s on 16 vCPUs (Intel Xeon)."]}